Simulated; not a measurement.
{"formula": "Y2O3", "space_group": "Ia-3", "property": "point defect", "of": {"defect": "Ge on Y's site", "site": ["Y", "8a", 0, 0, 0]}, "method": {"name": "HSE06 supercell at one k-point, with the atoms relaxed from where r²SCAN left them after a search in PBEsol, and corrected for its size, with r²SCAN's changes of energy in a larger supercell of 160 atoms", "program": "VASP 6.6.1, with our DFT code for the band gap and the permittivities, and pydefect 0.10.1 for the correction", "known_error": "Twenty donors' levels were 0.13 eV from measured ones on average, but the eight deeper than 0.1 eV were 0.3 off and the worst 1.2; those tests had no larger supercell and no relaxation in the hybrid. This method failed a later check on impurities of many sorts, though it would have passed without the cases in Ge. It missed 11 of 52 measured levels, and we allowed at most a fifth. With each missed one put at a band edge, it was off by 17% of the gap on average, and a guess of mid-gap by 24%. That leaves out 54 more, which it hadn't settled or hadn't been run for. Of the 33 in hosts other than Ge it missed 2, and was off by 9%, against that guess's 24%."}, "notes": ["Only the nearest neighbours are listed, so longer bonds may be left out. An element's sites are numbered in the order in which the structure lists them.", "The remaining notes are on the crystal's structure and ground state.", "The gap in r²SCAN is typically 20 to 30% too narrow, by our tests."], "caution": "Some of these results are doubtful; see the notes after them.", "structure": {"cell": {"a": 10.61}, "sites": [["Y", "8a", 0, 0, 0], ["Y", "24d", 0.2826, 0, 0.25], ["O", "48e", 0.0983, 0.1408, 0.6299]], "relaxed_in": "r²SCAN", "starting_structure": "a measured one from the Crystallography Open Database"}, "values": {"host_band_gap_eV": 5.65, "stable_charges": [1, -1], "transition_levels": [{"charges": "+1/-1", "above_valence_band_eV": 3.53, "below_conduction_band_eV": 2.12}]}, "ground_state": {"method": "r²SCAN", "program": "our DFT code", "energy_above_hull_meV_per_atom": 0, "magnetic_order": "none"}, "notes_on_the_results": {"notes": ["Charges from +1 to −1 were calculated, in a supercell of 80 atoms whose images lie 10.6 Å apart. There, at one mean-value k-point, away from Γ, VASP relaxed 24 defect structures with PBEsol, and then, with r²SCAN, the best at each charge that the defect held. A relaxation stops, often at its first step in the second functional, once it is predicted to gain under 4 meV more in the first or 8 meV in the second, and that gain is counted. One that runs out of steps may have up to 50 meV left. The size correction (after Kumagai and Oba) uses a static permittivity of 12.8. Each of two sites of Y had its own search through the charges. The numbers here are for the site Y1, on which the defect costs least in r²SCAN, to within 0.05 eV, at a charge of −1.", "VASP then relaxed the perfect cell and three of the defect's structures in HSE06, on the same lattice. The perfect cell's atoms moved by up to 0.01 Å, which gained 0.01 eV, and the defect's structures were given the same moves beforehand. The valence-band top is the perfect cell's highest level, moved by r²SCAN's step from its k-point to the true top, and the gap of 5.7 eV is HSE06's by our DFT code.", "With r²SCAN, VASP also relaxed the states that are stable or nearly so in a larger supercell, of 160 atoms whose images lie 15.0 Å apart, and corrected them likewise. That changed their energies by −0.02 eV at +1, −0.08 eV at 0 and −0.01 eV at −1. HSE06 wasn't run in that cell, and its energies at those charges are given the same changes.", "As the Fermi level rises through the gap, the defect's charge goes from +1 to −1. (+1/−1) lies 3.53 eV above the valence-band top and 2.12 eV below the conduction-band bottom. It takes more than one electron at once (negative U), and there the charge 0 lies 0.48 eV higher.", "Counting from the valence-band top, the study from r²SCAN's energies, in the same gap, has (+1/−1) at 3.61 eV.", "At a charge of +1, it has 6 O at 1.99 Å, where Y had 6 O at 2.29 Å. At a charge of −1, it has 3 O at 2.04 to 2.24 Å, where Y had 6 O at 2.29 Å (of which 3 O are now 2.60 to 2.83 Å away), and lies 0.3 Å off the site.", "The defect's own relaxation in HSE06 gained 0.01 eV at +1, 0.12 eV at 0 and 0.02 eV at −1.", "The following capture's numbers are only for information, and aren't settled, since one of its two states isn't counted as stable. At a charge of −1 the defect can capture a hole from the valence-band top, which frees 3.05 eV. The atoms then move, by 4.5 amu^½ Å in mass-weighted distance, and give 1.40 eV to phonons, so the emission peaks at 1.65 eV. Of that relaxation, 0.34 eV is the correction for the cell's size, mostly for the ions' polarisation beyond it. The motion and its forces are only those within the cell. By the forces that set off that motion, the phonons' mean energy is 51 meV, and so the Huang–Rhys factor is 27. That makes the band 0.63 eV wide at half its height in the cold, and 0.73 eV at 300 K. The two states' parabolas cross 0.49 eV up, which is the classical barrier to capture without light. Any error in HSE06's gap passes into these energies. This capture is at the level (0/−1), 3.05 eV above the valence-band top and 2.60 eV below the conduction-band bottom. That isn't among the levels above, since the state at a charge of 0 misses being stable by 0.48 eV where it comes nearest. In that state, with one unpaired electron and 44% of the atoms' spin on one Ge, it has 5 O at 1.90 to 2.48 Å, where Y had 6 O at 2.29 Å (of which 1 O is now 2.75 Å away).", "The levels on the other site are only for information, and are from r²SCAN's energies in the first supercell, counted from HSE06's valence-band top. On Y2 it costs as much in mid-gap, and has (+1/−1) at 3.67 eV.", "HSE06 often makes so wide a gap too narrow, by a few tenths of an eV or, in the widest, by over 2 eV, so levels may lie further from one edge or both than is given, and one just inside the true gap may be missed.", "The functionals r²SCAN, HSE06 and DD-RSH-CAM agree that this defect can turn positive (a donor level) or negative (an acceptor level), and that it is stable at a charge of +1 and −1. A level counts here however deep it is, and needn't dope the crystal. The one level that can be compared is (+1/−1): r²SCAN, HSE06 and DD-RSH-CAM put it 64%, 62% and 65% of the way up their gaps, and differ by 3% of the gap. These results aren't independent: each hybrid starts from r²SCAN's structures and spins and tries no other charge, and r²SCAN takes HSE06's band edges.", "Across a series of dopants on Y's site in this crystal, r²SCAN, HSE06 and DD-RSH-CAM mostly agree on the trend of the levels that all three give as values. Among 10 dopants, 11 pairs of those levels have the same charges and lie at least 5% of the gap apart in some functional, and all three put 9 of these pairs in the same order. That leaves out any level that one of them doesn't settle, on which they may agree less. On whether a dopant can turn positive, negative, both or neither anywhere in the gap, they agree for 6 of the 8 whose stable charges all three give.", "The remaining notes are on the crystal's structure and ground state.", "Only estimates put some other structures of this formula higher, so one may still be lower. They rest partly on a stored DFT result in ABINIT's r²SCAN, shifted by a fit to the scale of our DFT code's r²SCAN, and partly on structures that a learned potential relaxed, and DFT didn't."]}, "run_times": {"this_property": ["Our DFT code, r²SCAN single point (40 atoms, 3×3×3 k-mesh): 11 s on 4 vCPUs (Intel Xeon 6975P-C).", "Our DFT code, HSE06 single point with band energies (40 atoms, 2×2×2 k-mesh, bands at 2 k-points): 1.7 min on 16 vCPUs (AMD EPYC).", "Our DFT code, r²SCAN single point with band energies (40 atoms, 32 k-points, bands at 4 k-points): 79 s on 4 vCPUs (AMD EPYC 7R43).", "Our DFT code, r²SCAN DFPT Γ-point phonons, permittivity and Born charges with their ground state (40 atoms, 3×3×3 k-mesh, further k-points of its own for the field's response): 6 s on one H100 GPU.", "pydefect, finite-size charge corrections, 27 runs: 2 to 4 s each on 4 vCPUs, summing to 59 s.", "Its runs, timed or not, include those on the perfect crystal, and the semilocal search for the defect's structures."]}}